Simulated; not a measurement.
{"formula": "LaY2In6", "space_group": "P6/mmm", "property": "relaxed structure and formation energy", "method": {"name": "r²SCAN", "program": "dft", "known_error": "On alloys and other crystals with few anions or none in our tests, it missed measured formation enthalpies by 0.05 eV per atom and volumes by 1.5% on average. Its competing phases and elements may have used any of our builds. Put on one zero, their energies agreed within 0.13 meV per atom in nine of ten, but about one magnetic run in fifty ended in another state."}, "notes": ["A learned potential took the relaxation's first steps, and DFT finished it. No distortion of lower symmetry was looked for, except any that an order of spins or orbitals brings, so the crystal may be unstable against one.", "The hull is built from a list of measured and predicted phases of these elements, in the same method. Most of those were relaxed by a learned potential and then loosely by DFT, which in a few left the potential's cell as it was.", "In our tests the cohesive energies of 22 transition metals missed by 0.4 eV per atom on average, and a compound carries its elements' errors in proportion.", "The states at the Fermi level are averaged over about 0.1 eV.", "The formation energy is relative to double hcp La, hcp Y (ferromagnetic in r²SCAN, unlike the real metal; the moments lower that metal by about 40 meV per Y atom) and tetragonal In.", "Our list of phases has no other structure of this formula, so none was compared."], "values": {"formation_energy_eV_per_atom": -0.57, "energy_above_hull_meV_per_atom": 50, "cohesive_energy_eV_per_atom": 3.52, "band_gap_eV": 0.0, "states_at_fermi_level_per_eV_per_atom": 0.51, "unenhanced_sommerfeld_coefficient_mJ_per_K2_per_mol_of_atoms": 1.21, "density_g_per_cm3": 7.09, "volume_Å3_per_atom": 26.18, "magnetic_order": "none", "dimensions_of_bonding": 3, "is_polar": false, "nearest_neighbours_Å": {"In–In": 2.82, "Y–In": 3.4, "La–In": 3.43}, "neighbours": {"La": "12 In at 3.43 Å and 2 La at 3.66 Å", "Y": "12 In at 3.40 Å and 2 Y at 3.66 Å", "In": "5 In (1 at 2.82, 2 at 2.90 and 2 at 3.66 Å), 4 Y at 3.40 Å and 2 La at 3.43 Å"}, "lowest_mixture_of_other_formulas": [{"formula": "Y3In5", "space_group": "Pnma", "share_of_atoms": 0.593, "formation_energy_eV_per_atom": -0.621, "structure_is_from": "the Materials Project"}, {"formula": "LaIn3", "space_group": "P6_3/mmc", "share_of_atoms": 0.296, "formation_energy_eV_per_atom": -0.598, "structure_is_by_analogy": true}, {"formula": "LaIn2", "space_group": "Imma", "share_of_atoms": 0.111, "formation_energy_eV_per_atom": -0.67, "structure_is_from": "the Materials Project"}], "energy_above_that_mixture_meV_per_atom": 50}, "structure": {"cell": {"a": 8.622, "c": 3.66}, "sites": [["La", "1a", 0, 0, 0], ["Y", "2c", "1/3", "2/3", 0], ["In", "6k", 0.3363, 0, 0.5]], "relaxed_in": "r²SCAN", "before_relaxation": {"source": "a calculated one from the Alexandria database", "space_group": "P6/mmm", "cell": {"a": 8.689, "c": 3.64}, "sites": [["La", "1a", 0, 0, 0], ["Y", "2c", "1/3", "2/3", 0], ["In", "6k", 0.3361, 0, 0.5]]}}, "notes_on_the_results": {"notes": ["No lower state came from starting with parallel spins."]}, "run_times": {"relaxation_and_ground_state": ["The learned potential PET-MAD, first guess at the structure, which DFT may not use (9 atoms): 13 s on 4 vCPUs (AMD EPYC).", "r²SCAN single point, 5 runs (9 atoms): from 9 s (160 k-points, light settings) to 14 s (160 k-points, spin-polarised, light settings) on 4 vCPUs (AMD EPYC), summing to 61 s.", "r²SCAN relaxation, 2 runs (9 atoms): 11 s (250 k-points, 4 steps) and 13 s (468 k-points, 6 steps) on 16 vCPUs (AMD EPYC).", "r²SCAN single point with band energies (9 atoms, 275 k-points, bands at 108 k-points): 9 s on 16 vCPUs (AMD EPYC).", "Together these used 14 vCPU-minutes."]}}